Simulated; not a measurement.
{"formula": "SrYCuS3", "space_group": "Cmcm", "property": "relaxed structure and formation energy", "method": {"name": "r²SCAN", "program": "dft", "known_error": "On compounds other than oxides and halides in our tests, it missed measured formation enthalpies by 0.06 eV per atom and volumes by 1.6% on average. Its competing phases and elements may have used one too. Put on one zero, their energies agreed within 0.13 meV per atom in nine of ten, but about one magnetic run in fifty ended in another state."}, "notes": ["A learned potential took the relaxation's first steps, and DFT finished it. No distortion of lower symmetry was looked for, except any that an order of spins or orbitals brings, so the crystal may be unstable against one.", "The hull is built from a list of measured and predicted phases of these elements, in the same method. Most of those were relaxed by a learned potential and then loosely by DFT, which in a few left the potential's cell as it was.", "In our tests the cohesive energies of 22 transition metals missed by 0.4 eV per atom on average, and a compound carries its elements' errors in proportion.", "A label such as S1 counts that element's sites, in the structure's order.", "r²SCAN puts Cu's and Ag's filled d levels too high, so such a compound's gap is typically 0.6 to 1.1 eV too narrow, and can close."], "caution": "Some of these results are doubtful; see the notes after them.", "structure": {"cell": {"a": 3.935, "b": 13.002, "c": 10.223}, "sites": [["Sr", "4c", 0, 0.2515, 0.25], ["Y", "4a", 0, 0, 0], ["Cu", "4c", 0, 0.5276, 0.25], ["S", "4c", 0, 0.9245, 0.25], ["S", "8f", 0, 0.3638, 0.5701]], "relaxed_in": "r²SCAN", "before_relaxation": {"source": "a calculated one from the Alexandria database", "space_group": "Cmcm", "cell": {"a": 3.945, "b": 13.064, "c": 10.261}, "sites": [["Sr", "4c", 0, 0.2506, 0.25], ["Y", "4a", 0, 0, 0], ["Cu", "4c", 0, 0.5269, 0.25], ["S", "4c", 0, 0.9232, 0.25], ["S", "8f", 0, 0.3638, 0.5701]]}}, "values": {"formation_energy_eV_per_atom": -1.953, "energy_above_hull_meV_per_atom": 0, "cohesive_energy_eV_per_atom": 5.07, "band_gap_eV": 1.56, "gap_is_direct": false, "least_direct_gap_eV": 1.72, "density_g_per_cm3": 4.27, "volume_Å3_per_atom": 21.79, "magnetic_order": "none", "dimensions_of_bonding": 3, "is_polar": false, "nearest_neighbours_Å": {"Cu–S": 2.32, "Y–S": 2.74, "Sr–S": 2.99}, "neighbours": {"Sr": "8 S (2 at 2.99, 4 at 3.08 and 2 at 3.58 Å) and 3 Cu (2 at 3.51 and 1 at 3.59 Å) [1 more S at 4.25 Å]", "Y": "6 S at 2.74 Å and 4 Cu at 3.25 Å [YS₆ octahedron]", "Cu": "4 S (2 at 2.32 and 2 at 2.38 Å) and 4 Y at 3.25 Å [CuS₄ tetrahedron, angles 105 to 111°]", "S1": "2 Cu at 2.38 Å (111° apart), 2 Y at 2.74 Å and 2 Sr at 2.99 Å", "S2": "1 Cu at 2.32 Å, 2 Y at 2.74 Å and 3 Sr (2 at 3.08 and 1 at 3.58 Å)"}, "shortest_distances_of_other_pairs_Å": {"Sr–Sr": 3.94, "Y–Y": 3.94, "Cu–Cu": 3.94}, "lowest_mixture_of_other_formulas": [{"formula": "SrY2S4", "space_group": "Pnma", "share_of_atoms": 0.583, "formation_energy_eV_per_atom": -2.462, "structure_is_from": "the Materials Project"}, {"formula": "Cu3S2", "space_group": "P-42_1m", "share_of_atoms": 0.208, "formation_energy_eV_per_atom": -0.267, "structure_is_by_analogy": true}, {"formula": "SrS", "space_group": "Fm-3m", "share_of_atoms": 0.167, "formation_energy_eV_per_atom": -2.464, "structure_is_from": "the Materials Project"}, {"formula": "Cu", "share_of_atoms": 0.042}], "energy_above_that_mixture_meV_per_atom": -51}, "notes_on_the_results": {"notes": ["In a separate calculation of its elastic constants at 0 K, a strain lowered the structure's energy, so it came out mechanically unstable. These values are for it undistorted.", "The formation energy is relative to fcc Sr (ferromagnetic in r²SCAN, unlike the real metal; the moments lower it by about 8 meV per atom), hcp Y (ferromagnetic in r²SCAN, unlike the real metal; the moments lower it by about 40 meV per atom), fcc Cu and orthorhombic S₈.", "Another structure of this formula, one built by analogy with a form of SrGdCuS₃, in space group Pnma, lies 1 meV per atom below the crystal, which counts as a tie, and has nearly the same volume.", "The relaxed crystal is itself among the listed phases, one built by analogy with a form of SrLuCuS₃.", "No moments survive from a start with parallel spins.", "The band gap is indirect, from Γ to the zone-boundary point k = (0, 1, 0). The least direct gap lies at the zone-boundary point k = (0, 1, 0). Here k is in the reciprocal axes of the conventional cell."]}, "run_times": {"relaxation_and_ground_state": ["The learned potential PET-MAD, first guess at the structure, which DFT may not use (12 atoms): 12 s on 4 vCPUs (AMD EPYC).", "r²SCAN single point, 2 runs (12 atoms): 16 s (48 k-points, spin-polarised) and 17 s (180 k-points) on 4 vCPUs (AMD EPYC).", "r²SCAN relaxation (12 atoms, 48 k-points, 4 steps): 14 s on 4 vCPUs (AMD EPYC).", "r²SCAN single point with band energies, 2 runs (12 atoms, 48 k-points): 10 s (bands at 8 k-points) and 15 s (bands at 50 k-points) on 4 vCPUs (AMD EPYC).", "Together these used 5.6 vCPU-minutes."]}}